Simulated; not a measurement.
{"molecule": "Ru(C2H4)(CO)3", "what": "The cross section and rate for the ionisation of tricarbonyl(ethylene)ruthenium by electrons, with its polarisability, in the gas", "formula": "C5H4O3Ru", "ligands": {"C2H4": "ethylene", "CO": "carbonyl"}, "about": "Each species is calculated as one molecule in vacuum, in its lowest form found. Molecules are chosen to fill series, and some have never been made.", "series": ["The ions of M(C2H4)(CO)3, in the gas", "The ions of Ru(CO)3L (L neutral), in the gas", "The ions of Ru(C2H4)(CO)ₙ, in the gas"], "method": {"structure": "The lowest form found of the neutral, a singlet, from starts that the learned potential OrbMol-v2 proposed. It was relaxed in ωB97X-D3(BJ), in PySCF.", "cross_section": "The binary-encounter-Bethe (BEB) model of Kim and Rudd (Phys. Rev. A 50, 3954), a formula with no fitted constant, on the binding and kinetic energies of Hartree–Fock orbitals from PySCF 2.15.1. Those are in def2-TZVP. The level with the largest share (99%) of the orbital that ωB97X-D3(BJ)'s ion lacks is moved to ωB97M-V's vertical ionisation energy, as is any that lies above that, and the others keep Hartree–Fock's energies, which are often too deep. The rates depend strongly on those levels, so they're rougher than the peak. It's the total over all the ions that a collision gives, but leaves out excitation followed by autoionisation. Orbitals of like energies are listed together. Atoms beyond Ne have that basis uncontracted, and SBKJC core potentials, after Huo and Kim (Chem. Phys. Lett. 319, 576). Ionisation from those cores is left out.", "on_G₀W₀'s_levels": "The same sum, on ωB97X-D3(BJ)'s orbitals in that basis, with their binding energies from PySCF's G₀W₀ (density-fitted, by analytic continuation), and with no level moved. Each estimates a band of the photoelectron spectrum, without spin–orbit coupling, though beyond about 20 eV a real band often breaks up into satellites. Levels that DFT puts deeper than 40 eV only keep DFT's energies, and are marked so. A level's make-up is Löwdin's, in the free atoms' orbitals.", "dipole_and_polarisability": "ωB97M-V without its VV10 term, in PySCF, with all electrons in x2c-TZVPPall and diffuse functions. The polarisability is the electronic part alone, from the dipole in small static fields."}, "checks_against_measurements": ["On 1 measured peak cross section of a transition metal's compound, BEB on Hartree–Fock's levels is off by 0.30 Å² (2.0%), but that is too few to judge. BEB on G₀W₀'s levels is off by 9.7%.", "The rates, and the cross sections away from the peak, aren't checked.", "On 23 measured first photoelectron bands of transition metals' compounds (mostly closed shells), G₀W₀ is off by a mean of 0.25 eV (2.6%) and at most 0.7 eV, which passes the limit of 5% that was set beforehand. Their deeper levels aren't checked.", "On 16 measured polarisabilities (of hydrides, halides, three metallocenes and OsO4), ωB97M-V is off by a mean of 0.31 Å³ (3.6%), which passes the limit of 6% that was set beforehand, as do its trends. It had no case like this one, so this counts as unchecked."], "vertical_ionisation_energy_eV": {"ωB97M-V": 7.98, "PBE0-D3(BJ)": 8.11, "r²SCAN-D4": 8.18, "B2GP-PLYP-D3(BJ)": 8.39}, "Hartree–Fock_orbitals_[binding_eV,kinetic_eV,electrons]": [[8.5, 50.8, 2, "moved to the ionisation energy"], [9.9, 57.7, 2], [10.3, 55.3, 2], [11.5, 58.3, 2], [12.2, 39.6, 2], [14.5, 29.2, 2], [16.4, 37.9, 2], [16.8, 53.5, 6], [17.3, 52.4, 4], [17.7, 49.7, 4], [17.9, 47.5, 2], [18.2, 31.7, 2], [18.4, 47.3, 2], [21.6, 68.6, 4], [22.1, 65.3, 2], [22.6, 34.2, 2], [28.9, 38.9, 2], [40.7, 77.3, 6], [60.2, 59.4, 6], [87.5, 37.1, 2], [308.4, 436.1, 10], [561.7, 794.4, 6]], "BEB_cross_section_Å²": {"8 eV": 0.00383, "10 eV": 0.351, "12 eV": 1.04, "15 eV": 2.41, "20 eV": 5.25, "30 eV": 10.8, "50 eV": 15.9, "70 eV": 17.4, "100 eV": 17.6, "200 eV": 14.8, "500 eV": 9.07, "1000 eV": 5.6}, "its_peak": {"eV": 86, "Å²": 17.7}, "BEB_rate_coefficient_for_Maxwellian_electrons_m³_per_s": {"kT = 2 eV": {"value": 5.6e-16, "with_the_methods'_highest_and_lowest_ionisation_energies": [4.8e-16, 5.6e-16]}, "kT = 3 eV": {"value": 3.6e-15, "with_the_methods'_highest_and_lowest_ionisation_energies": [3.3e-15, 3.6e-15]}, "kT = 5 eV": {"value": 2.1e-14, "with_the_methods'_highest_and_lowest_ionisation_energies": [2e-14, 2.1e-14]}, "kT = 10 eV": {"value": 1.1e-13, "with_the_methods'_highest_and_lowest_ionisation_energies": [1.1e-13, 1.1e-13]}}, "on_G₀W₀'s_levels": {"G₀W₀_levels_[binding_eV,kinetic_eV,electrons,make-up]": [[8.0, 52.7, 2, "48% Ru 4d, 26% C 2p"], [8.6, 58.8, 2, "74% Ru 4d"], [9.1, 59.2, 2, "66% Ru 4d"], [10.2, 58.9, 2, "68% Ru 4d"], [11.3, 38.2, 2, "75% C 2p"], [13.4, 29.9, 2, "50% C 2p, 45% H 1s"], [14.7, 56.3, 2, "43% O 2p, 23% C 2p"], [14.8, 40.0, 2, "59% C 2p"], [15.4, 53.6, 8, "60% O 2p, 29% C 2p"], [15.9, 51.2, 8, "44% O 2p, 31% C 2p"], [16.6, 28.1, 2, "62% C 2p, 24% H 1s"], [18.6, 68.1, 4, "46% O 2p, 22% C 2s"], [19.0, 62.6, 2, "37% O 2p, 28% C 2s"], [20.0, 34.7, 2, "35% C 2s, 34% H 1s"], [24.8, 39.7, 2, "63% C 2s, 21% H 1s"], [34.4, 78.4, 6, "57% O 2s"], [53.4, 59.9, 6, "98% Ru 4p", "DFT's"], [76.9, 37.4, 2, "93% Ru 4s", "DFT's"], [282.0, 435.4, 10, "99% C 1s", "DFT's"], [525.0, 793.7, 6, "100% O 1s", "DFT's"]], "BEB_cross_section_Å²": {"8 eV": 0.00465, "10 eV": 0.616, "12 eV": 1.63, "15 eV": 3.29, "20 eV": 7.34, "30 eV": 13.7, "50 eV": 19.3, "70 eV": 20.8, "100 eV": 20.7, "200 eV": 17.1, "500 eV": 10.4, "1000 eV": 6.38}, "its_peak": {"eV": 82, "Å²": 20.9}, "BEB_rate_coefficient_for_Maxwellian_electrons_m³_per_s": {"kT = 2 eV": 8.2e-16, "kT = 3 eV": 5.2e-15, "kT = 5 eV": 2.9e-14, "kT = 10 eV": 1.4e-13}, "agreement": "Its first level, at 7.97 eV, is within 1% of ωB97M-V's vertical ionisation energy without its spin–orbit shift. Its peak is 18% above that on Hartree–Fock's levels, and its rate at kT = 3 eV is 43% above theirs."}, "in_ωB97M-V": {"dipole_moment_D": 2.57, "mean_polarisability_Å³": 16.3}, "atoms_in_ωB97X-D3(BJ)_Å": "Ru 0.000 0.000 0.000; C -1.528 0.304 -1.574; C -0.444 -0.379 -2.136; H -2.460 -0.221 -1.346; H -1.616 1.388 -1.698; H 0.317 0.172 -2.700; H -0.511 -1.448 -2.357; C 1.123 0.647 1.366; O 1.826 1.119 2.137; C 1.112 -1.524 -0.166; O 1.640 -2.541 -0.161; C -1.477 0.117 1.180; O -2.349 -0.014 1.913", "run_times": ["ωB97X-D3(BJ) relaxations of a neutral species, with its vibrations, and its single points in four functionals and with spin–orbit coupling, and its ions at that structure, its Hartree–Fock orbitals and its dipole in small fields, in PySCF (13 atoms): 972 s on 8 vCPUs (AMD EPYC).", "ωB97X-D3(BJ) single points of a neutral and its cation, with the neutral's Hartree–Fock orbitals and G0W0 levels, in PySCF (13 atoms): 193 s on 8 vCPUs (AMD EPYC)."]}